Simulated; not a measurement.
{"fragment": "CH3CNC(CH)CH2", "formula": "C5H6N", "face": "θ-CuAl₂(101)", "about": "Part of a network of reactions for the thermal atomic layer deposition of CuAl2 on itself. The slab was cut from the crystal at rev-vdW-DF2's lattice (a = 6.044, c = 4.870 Å), and is 6.3 Å thick, with its lowest 42% of atoms held and Al and Cu outermost. In rev-vdW-DF2 its surface energy is 20% above that of the lowest face that was tried, (001), at chemical potentials midway between those of the film's equilibria with its two neighbouring solids. In rev-vdW-DF2's tests of this slab with Cl, CO and an adatom, a finer k-mesh than the energies' moved an energy of adsorption by up to 0.03 eV (2.5%), a wider cell (where the site was the same) by 0.01 eV (1.1%), and more held layers by 0.11 eV (10.4%), where the percentages are of those energies' mean size. By rev-vdW-DF2's static energies this ending would take up more Al even at the film's Al-poor limit, so a lone fragment here binds to a face that would probably be partly covered. The film is taken to be this form of the crystal, though it may grow in another, or be amorphous.", "method": "Plane-wave PAW DFT. rev-vdW-DF2 made the structures and vibrations, from starts that learned potentials proposed, and r²SCAN+rVV10, optB88-vdW and RPBE are single points on those structures. optB88-vdW is close kin to rev-vdW-DF2, so their agreement shows little, and RPBE has no dispersion, so it binds large fragments too weakly. A star marks what is adsorbed. Each fragment is alone in its cell on a clean face, where a film that grows is crowded and rough. Energies are electronic, with no zero-point energy unless they say so. The slab is Al48Cu24, with its lowest 30 atoms held, in a cell of 1.41 nm² by 22.5 Å, with a dipole correction. Its k-mesh is 2×2 shifted for structures and 3×3 shifted for energies, which are extrapolated from a Gaussian smearing of 0.2 eV. Each energy had a search for lower electronic states. rev-vdW-DF2's also tested for a magnet, and the other methods have spin only where it found one. Free molecules and solids were relaxed in rev-vdW-DF2 too, in cells and meshes of their own, and each method has one cutoff for them and the slab. Atoms count as bonded within 1.22 times the sum of their covalent radii plus 0.1 Å, and hollows of different stacking aren't told apart. Wavenumbers are with the slab held still, so by the reduced mass the stretch of a bond to one of its atoms is too low, by up to about half where that atom is much the lighter.", "search": "The learned potential PET-MAD relaxed 112 starts, which were made by docking it at random sites. It then tried 96 changes to the lowest. Another learned potential relaxed 144 more starts. DFT relaxed 5 of the proposed structures.", "known_errors": ["Against 9 binding energies of H, O and small molecules on Ru, Rh and Ir, derived from measurements, the mean absolute error was 0.33 eV (29% of the mean size) in rev-vdW-DF2, 0.49 (43%) in r²SCAN+rVV10, 0.33 (29%) in optB88-vdW and 0.29 (25%) in RPBE. In rev-vdW-DF2, all of them were too strong. RPBE's error is mostly that of NH₃ and two alkanes, which it binds too weakly or not at all. In rev-vdW-DF2, 7 differences between them of over 0.2 eV (0.61 on average) were 25% off, and 100% had the right sign. So rev-vdW-DF2 missed our pass mark (0.2 eV and 25%, with differences under 50% off and 85% right in sign). Trends between faces are barely tested. No measured case had a halogen, a precursor or a large ligand, or was on Mo or a compound.", "A random 75 early fragments were searched again, about three times as hard and from another seed. In rev-vdW-DF2 that found a state over 0.1 eV lower (3% of a mean formation energy) in 6 of them, by at most 0.8 eV. The larger ones among them had had about 50 to 65 starts on PET-MAD, where later ones have 112."], "first_starts_that_became_something_else_on_PET-MAD": {"cyclo[C(NCCH3)CH2CH]*": 3, "CH3CN* + CH2CCH*": 1}, "formation_energy_eV": {"reaction": "5 CH4(g) + NH3(g) → CH3CNC(CH)CH2* + 8.5 H2(g)", "rev-vdW-DF2": 6.18, "r²SCAN+rVV10": 6.76, "optB88-vdW": 5.99, "RPBE": 8.09, "range": "2.10 eV, 31% of their mean size (0.77 eV without RPBE)", "signs": "agree"}, "in_rev-vdW-DF2": {"bonded": "C to 1 Al (×2); N to 1 Al and 1 Cu; C to 1 Al and 1 Cu", "bonds_to_the_slab_Å": {"C1–Al(s)": [1.96], "C4–Al(s)": [2.14], "N7–Al(s)": [1.96], "N7–Cu(s)": [2.19], "C8–Al(s)": [2.06], "C8–Cu(s)": [2.2]}, "own_bonds_Å": {"C1–C3": 1.36, "C3–C4": 1.47, "C3–N7": 1.47, "N7–C8": 1.35, "C8–C9": 1.5}, "bader_charge_e": -2.34, "bader_charges_e": {"C1": -0.7, "C3": 0.2, "C4": -0.51, "N7": -1.36, "C8": -0.13, "C9": 0.01}, "work_function_eV": {"clean": 4.6, "with_it": 4.17}, "d_band_centre_of_the_bonded_atoms_when_clean_eV": -3.3, "largest_move_of_a_slab_atom_Å": 0.52, "poses_and_their_eV_above_it_on_the_structures_mesh": [["C to 1 Al (×2); N to 1 Al and 1 Cu; C to 1 Al and 1 Cu", 0.0], ["C to 1 Al and 1 Cu; C to 1 Cu; C to 1 Al (×2); N to 1 Al", 0.08], ["C to 1 Al and 1 Cu (×2); C to 1 Al; N to 1 Al", 0.15], ["C to 1 Al and 1 Cu (×2); C to 1 Al; N to 1 Al", 0.2]], "structure_Å": "C1 0.00 0.00 1.51; H2 0.83 -0.47 2.05; C3 -0.05 1.36 1.60; C4 1.02 2.25 2.08; H5 0.67 3.19 2.53; H6 1.73 1.72 2.73; N7 -1.10 2.07 0.86; C8 -2.35 2.33 1.29; C9 -2.77 1.95 2.68; H10 -3.86 1.88 2.76; H11 -2.31 1.00 3.01; H12 -2.44 2.74 3.38; Al(s) -0.78 -0.90 -0.05; Al(s) 2.05 2.88 0.31; Al(s) -0.37 2.72 -0.84; Cu(s) -2.47 0.94 -0.41; Al(s) -3.54 3.35 -0.05"}, "run_times": ["a search for a fragment's poses with the learned potential PET-MAD (84 atoms): 729 s on 16 vCPUs (AMD EPYC).", "relaxations with a learned potential, and not DFT (84 atoms): 10 s on one shared H100.", "rev-vdW-DF2 relaxation of a slab, 6 runs (72 to 84 atoms): 53 to 259 s each on 16 vCPUs (AMD EPYC, Intel Xeon).", "rev-vdW-DF2 single point on a slab, with a search for lower electronic states, 4 runs (72 to 84 atoms): 18 to 1,112 s each on 16 vCPUs (AMD EPYC, Intel Xeon).", "r²SCAN+rVV10 single point on a slab, with a search for lower electronic states, 2 runs (72 to 84 atoms): 119 to 152 s each on 16 vCPUs (AMD EPYC, Intel Xeon).", "optB88-vdW single point on a slab, with a search for lower electronic states, 2 runs (72 to 84 atoms): 28 to 134 s each on 16 vCPUs (AMD EPYC, Intel Xeon).", "RPBE single point on a slab, with a search for lower electronic states, 2 runs (72 to 84 atoms): 21 to 32 s each on 16 vCPUs (AMD EPYC).", "rev-vdW-DF2 force constants of an adsorbate by finite differences in the DFT code, 2 runs (84 atoms): 437 to 810 s each on 16 vCPUs (AMD EPYC)."]}